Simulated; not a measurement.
{"formula": "Zn2(PO4)(OH)", "space_group": "P-1", "property": "spin–orbit splittings at the band edges", "method": {"name": "r²SCAN with spin–orbit coupling", "program": "dft", "known_error": "In our tests on 11 semiconductors with no atom heavier than tellurium, r²SCAN's split-off energies were typically 5% under the measured ones (in Carrier and Wei, arXiv:cond-mat/0403409), while its gaps are usually too narrow, and its spin splittings have had only one test against measurement (Sakano et al., arXiv:1205.3005)."}, "notes": ["The bands, and so the gap, were made self-consistent with spin–orbit coupling, with no atom moved.", "The crystal has an inversion, which with time reversal keeps every level twofold, so no band's spins are split.", "Coordinates of k are in the reciprocal axes of the conventional cell.", "The remaining notes are on the crystal's structure and ground state.", "The gap in r²SCAN is typically 20 to 30% too narrow, by our tests."], "structure": {"cell": {"a": 5.539, "b": 5.688, "c": 6.482, "alpha": 77.25, "beta": 77.39, "gamma": 87.05}, "sites": [["Zn", "2i", 0.0276, 0.2371, 0.3101], ["Zn", "2i", 0.3863, 0.7486, 0.0075], ["H", "2i", 0.433, 0.4037, 0.3235], ["P", "2i", 0.1634, 0.2512, 0.7753], ["O", "2i", 0.031, 0.7479, 0.0128], ["O", "2i", 0.0577, 0.1134, 0.6341], ["O", "2i", 0.2246, 0.5098, 0.6499], ["O", "2i", 0.36, 0.3876, 0.2039], ["O", "2i", 0.3997, 0.1208, 0.834]], "relaxed_in": "r²SCAN", "starting_structure": "a measured one from the Crystallography Open Database"}, "values": {"r²SCAN_gap_without_the_coupling_eV": 4.01, "r²SCAN_gap_with_the_coupling_eV": 4.01, "valence_top_at": "near k = (0.38, 0, −0.38)", "conduction_bottom_at": "Γ", "valence_spin_splitting_meV": 0, "valence_spin_splitting_coefficient_α_eV_Å": 0, "conduction_spin_splitting_meV": 0, "conduction_spin_splitting_coefficient_α_eV_Å": 0}, "ground_state": {"method": "r²SCAN", "program": "dft", "energy_above_hull_meV_per_atom": 0, "magnetic_order": "none"}, "notes_on_the_results": {"notes": ["Without the coupling, neither edge is a threefold level that lies clear of the other bands, so no split-off energy is given."]}, "run_times": {"this_property": ["r²SCAN+SOC single point with band energies (18 atoms, 48 k-points, with a search for the band edges over many further k-points): 12 s on 16 vCPUs (AMD EPYC)."]}}